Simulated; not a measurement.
{"formula": "SrAg2Si2", "space_group": "I4/mmm", "property": "surface energy and work function", "of": {"face": "(1 1 2)", "termination": "Si, with SrAg2 at 0.59 Å beneath it as cut"}, "method": {"name": "r²SCAN on a slab", "program": "dft", "known_error": "In our r²SCAN tests, work functions were 0.2 eV too low on average and up to 0.7 (37 faces of 16 crystals), and five elements' mean surface energies within 21% of measurement; compounds' are untested."}, "notes": ["The surface stress is rough: in our test on one face of a metal, it went from 0.8 to 1.9 N/m with the mesh and the thickness.", "The cut breaks 10.6 Ag–Si (2.64 Å), 10.6 Sr–Ag (3.42 Å), 10.6 Sr–Si (3.31 Å) and 5.3 Ag–Ag (3.10 Å) bonds per nm², for the two new faces together.", "The slab is bare and stoichiometric. A learned potential (PET-OMat) chose its cut and starting positions, from which r²SCAN relaxed it. A reconstruction may have been missed, and no other thickness was tried."], "values": {"surface_energy_J_per_m2": 0.89, "work_function_eV": 3.92, "tensile_surface_stress_averaged_over_directions_N_per_m": 0.2, "outer_atoms_move_out_from_slab_middle_A": {"Si": 0.04}}, "structure": {"cell": {"a": 4.386, "c": 10.506}, "sites": [["Sr", "2a", 0, 0, 0], ["Ag", "4d", 0, 0.5, 0.25], ["Si", "4e", 0, 0, 0.3891]], "relaxed_in": "r²SCAN", "starting_structure": "a measured one from the Crystallography Open Database", "slab": {"atoms": 30, "thickness_A": 16.0, "surface_cell": {"a": 6.1, "b": 6.2, "gamma": 90.0}}}, "ground_state": {"method": "r²SCAN", "program": "dft", "energy_above_hull_meV_per_atom": 9, "magnetic_order": "none"}, "run_times": {"this_property": ["The learned potential PET-OMat, first guess at the structure, which DFT may not use (5 atoms): 8 s on 4 vCPUs (Intel Xeon).", "The learned potential PET-OMat, screening and relaxations of candidate slabs, 3 runs (at most 112 atoms): from 23 s (1 face) to 3.4 min (12 faces) on 16 vCPUs, summing to 4.3 min.", "r²SCAN relaxation in a fixed cell, 5 runs (cell with vacuum): from 13 s (15 atoms, 81 k-points, 4 steps) to 54 s (40 atoms, 30 k-points, 4 steps) on 16 vCPUs (AMD EPYC), summing to 3.0 min.", "r²SCAN single point, 6 runs: from 21 s (10 atoms, 1,053 k-points) to 85 s (40 atoms, 63 k-points, cell with vacuum) on 16 vCPUs (AMD EPYC), summing to 4.7 min.", "r²SCAN single point, 4 runs: from 14 s (5 atoms, 13×13×13 k-mesh) to 57 s (5 atoms, 2,025 k-points) on 4 vCPUs (AMD EPYC), summing to 2.5 min.", "Together these used 3.4 vCPU-hours.", "These runs were for 5 cuts of its faces together."]}}